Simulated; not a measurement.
{"formula": "Sn6PTe3S2", "space_group": "C2/m", "property": "plasma frequency and Fermi velocity", "method": {"name": "r²SCAN+rVV10", "program": "The DFT code and BoltzTraP2 26.3.1", "known_error": "In our tests on 28 metals, its plasma frequencies missed the measured ones by 13% in the median and were mostly too high, most of all in the magnets Fe and FeSn, at 1.7 and 2.6 times the measured."}, "notes": ["BoltzTraP2 interpolated the bands from 1411 irreducible k-points. The sums over the Fermi surface are at 300 K, without spin–orbit coupling. The plasma frequency is Drude's, unscreened. All electrons are taken to have one mean free path λ, which isn't calculated. Correlations that make electrons heavier are left out."], "values": {"plasma_frequency_eV": 3.73, "rms_fermi_velocity_1e5_m_per_s": 7.05, "resistivity_times_mean_free_path_1e-16_ohm_m2": 26.5, "lowest_plasma_frequency_eV": 3.55, "highest_plasma_frequency_eV": 3.95, "resistivity_times_mean_free_path_along_best_axis_1e-16_ohm_m2": 24.0, "resistivity_times_mean_free_path_along_worst_axis_1e-16_ohm_m2": 29.1}, "structure": {"cell": {"a": 7.349, "b": 12.714, "c": 7.345, "beta": 109.33}, "sites": [["Sn", "4i", 0.2486, 0, 0.7744], ["Sn", "8j", 0.2355, 0.1619, 0.2189], ["P", "2a", 0, 0, 0], ["Te", "2d", 0, 0.5, 0.5], ["Te", "4h", 0, 0.1659, 0.5], ["S", "4g", 0, 0.3299, 0]], "relaxed_in": "r²SCAN+rVV10", "starting_structure": "a calculated one from the Alexandria database"}, "ground_state": {"method": "r²SCAN+rVV10", "program": "dft", "energy_above_hull_meV_per_atom": 71, "magnetic_order": "none"}, "notes_on_the_results": {"notes": ["The plasma frequency is 3.95 eV at 6° from [10−1], 3.69 at 6° from [101] and 3.55 along b, with a root mean square of 3.73. On their own k-mesh, these sums have 0.29 states per eV and atom at the Fermi level.", "The resistivity times λ is 24.0 × 10⁻¹⁶ Ω m² at 4° from [10−1], 27.0 at 4° from [101] and 29.1 along b, with a harmonic mean of 26.5."]}, "run_times": {"this_property": ["r²SCAN+rVV10 single point with band energies, 7 runs (12 atoms, 135 k-points): from 9 s (bands at 77 k-points) to 62 s (bands at 1,411 k-points) on 16 vCPUs, summing to 3.5 min.", "BoltzTraP2, band interpolation and Boltzmann transport, 4 runs (12 atoms, 4 bands): from 3 s (77 irreducible k-points) to 11 s (1,411 irreducible k-points) on 4 vCPUs (AMD EPYC), summing to 21 s.", "Together these used 58 vCPU-minutes."]}}